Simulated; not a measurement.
{"formula": "Tl2Rh2SnO6", "space_group": "C2/m", "property": "effective masses", "method": {"name": "r²SCAN without spin–orbit coupling or phonons, as the bare bands' conductivity masses, averaged over each edge's carriers at 300 K", "program": "The DFT code and BoltzTraP2 26.3.1"}, "notes": ["A carrier's mass is the harmonic mean over directions.", "The distance to the next band is the least at one k-point, among the states within 0.1 eV of the edge.", "Spin–orbit coupling on its heavy atoms can change the masses markedly.", "Coordinates of k are in the reciprocal axes of the conventional cell."], "caution": "Some of these results are doubtful; see the notes after them.", "structure": {"cell": {"a": 5.431, "b": 9.469, "c": 6.713, "beta": 107.97}, "sites": [["Tl", "4g", 0, 0.1698, 0], ["Rh", "4h", 0, 0.3336, 0.5], ["Sn", "2c", 0, 0, 0.5], ["O", "4i", 0.2779, 0, 0.3419], ["O", "8j", 0.2282, 0.1691, 0.659]], "relaxed_in": "r²SCAN", "starting_structure": "a calculated one from the Alexandria database"}, "values": {"electron_mass_mₑ": 0.57, "electron_masses_by_direction_mₑ": {"at 6° from [10−1]": 0.48, "along b": 0.49, "at 7° from [101]": 0.93}, "electron_density_of_states_mass_mₑ": 0.93, "effective_density_of_conduction_states_at_300_K_per_cm3": 2.2e+19, "conduction_bottom_at": "near k = (0.63, 0, 0)", "distance_to_the_next_conduction_band_eV": 1.23, "hole_mass_mₑ": 3.7, "hole_masses_by_direction_mₑ": {"along b": 2.6, "at 7° from [10−1]": 4.3, "at 19° from [101]": 4.9}, "hole_density_of_states_mass_mₑ": 8.4, "effective_density_of_valence_states_at_300_K_per_cm3": 6.1e+20, "valence_top_at": "near k = (0, 0.64, 0)", "distance_to_the_next_valence_band_eV": 0.02}, "ground_state": {"method": "r²SCAN", "program": "dft", "energy_above_hull_meV_per_atom": 18, "magnetic_order": "none"}, "notes_on_the_results": {"notes": ["The gap of these bands, 0.82 eV, is well under HSE06's with spin–orbit coupling, 1.81, but HSE06 can overstate the gaps of such compounds, so either may be the nearer.", "The remaining notes are on the crystal's structure and ground state.", "In our tests on compounds of Rh, Ir, Pd, Pt or Au with oxygen or a halogen, so narrow a gap in r²SCAN was typically 45 to 65% narrower than HSE06's, which may itself be too wide."], "on_the_method": {"known_error": "We have no test on bands as narrow as its holes', whose masses depend strongly on the functional, and whose real carriers often hop as small polarons."}}, "run_times": {"this_property": ["r²SCAN single point with band energies, 5 runs (11 atoms, 180 k-points): from 7 s (bands at 283 k-points) to 18 s (bands at 320 k-points) on 16 vCPUs, summing to 56 s.", "r²SCAN single point with band energies (11 atoms, 180 k-points, bands at 2 k-points): 14 s on 4 vCPUs (Intel Xeon).", "BoltzTraP2, band interpolation and Boltzmann transport (11 atoms, 5 bands, 620 irreducible k-points): 9 s on 4 vCPUs (AMD EPYC).", "Together these used 16 vCPU-minutes."]}}